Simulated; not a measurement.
{"formula": "MgBi2", "space_group": "Cmcm", "property": "optical response and colour of a metal", "method": {"name": "r²SCAN+rVV10", "program": "dft", "known_error": "In our tests on 21 metals, its reflectance near 633 nm missed the measured one by 4 percentage points in the median, but by 19 to 28 in copper, TiN and AuAl₂, and in an earlier test by 38 in VN."}, "notes": ["The spectrum is that of independent particles, without local fields or spin–orbit coupling. The free electrons' damping isn't calculated, but taken as 0.1 eV. The transitions between bands are smeared by 0.1 eV, and their lifetimes, which would smooth peaks and dips, are left out.", "A reflectance is a flat surface's at normal incidence, and the colour is that of its mirror reflection in daylight. They and ε are means over polarisations. The film is free-standing and has that mean ε, and the sunlight is AM1.5G. The sphere is far smaller than the wavelength, and a value for a range is a mean over photon energy.", "The lowest plasmon is taken as the first energy at which ε₁ rises through zero with an ε₂ under 2, or under 5 if that zero is sharp. The strongest peak of energy loss can lie far higher. Over 8 eV ε₁ often grazes zero, so the plasmon can be many eV wide, and another zero could have counted. Its energy hasn't been tested against measurement."], "caution": "The crystal's structure or ground state is in some doubt; see the notes after the results.", "structure": {"cell": {"a": 3.357, "b": 18.075, "c": 5.593}, "sites": [["Mg", "4c", 0, 0.2073, 0.25], ["Bi", "4c", 0, 0.5463, 0.25], ["Bi", "4c", 0, 0.8496, 0.25]], "relaxed_in": "r²SCAN+rVV10", "starting_structure": "a calculated one from the Materials Project"}, "values": {"unscreened_plasma_energy_of_free_electrons_eV": 5.89, "least_unscreened_plasma_energy_over_polarisations_eV": 3.65, "polarisation_of_plasmon_and_onset": "along a", "lowest_plasmon_eV": 13.25, "interband_onset_eV": null, "reflectance_percent": {"450 nm": 61, "550 nm": 68, "633 nm": 71, "650 nm": 71}, "permittivity_at_633_nm": {"ε1": -16, "ε2": 23}, "interband_ε2": {"0.5 eV": 50, "0.75 eV": 45, "1 eV": 45, "1.25 eV": 40, "1.5 eV": 35, "2 eV": 21, "3 eV": 14, "5 eV": 5.2}, "plasmonic_quality_−ε1/ε2_at_633_nm": 0.68, "colour_CIELAB": {"L*": 86, "a*": 0, "b*": 5, "C*": 5}, "sunlight_absorbed_by_an_opaque_piece_percent": 30, "daylight_through_a_10_nm_film_percent": 21, "width_of_hyperbolic_range_eV": 0.0, "absorption_of_a_small_sphere_in_water_um2_per_um3": {"400 to 700 nm": 13, "700 to 1350 nm": 3.2}, "mean_interband_ε2_from_800_to_2500_nm": 42}, "ground_state": {"method": "r²SCAN+rVV10", "program": "dft", "energy_above_hull_meV_per_atom": 153, "magnetic_order": "none"}, "notes_on_the_results": {"notes": ["The free electrons' plasma energy is 5.89 eV (7.4 along a, 3.6 along b and 6.1 along c). The plasmon is given for light polarised along a, where the crystal conducts best. With the transitions between bands, the lowest plasmon lies at 13.25 eV, where that polarisation's ε₁ rises through zero and ε₂, with the free electrons' part, is 0.53.", "For light polarised along a, the ε₂ of the transitions between bands is already over 1 at 0.3 eV, the lowest energy that is looked at, so no onset is given. A clear window, in which it stays under 1 just above the plasmon, is looked for only where the plasmon lies under 5 eV.", "At 633 nm, by axis, ε is −26 + 20i along a, −6.8 + 27i along b and −14 + 23i along c. Depending on the polarisation, it reflects 80% along a, 63% along b and 70% along c, a contrast of 17 points.", "The absorption of a small sphere of it in water has no strong, clear peak between 0.5 and 5 eV, but rises to 72 μm² per μm³ by 5 eV. The sphere's plasmon needs ε₁ near −3.5 and a small ε₂.", "From 0.61 eV to 1.36 eV, ε₁ is negative for one polarisation and positive for another, and that is the widest of several such stretches. But to count as hyperbolic it has to be larger in size than ε₂ in both, and no such range is 0.05 eV wide. Within that stretch it comes nearest at 0.80 eV, where ε is −77 + 61i along a, 22 + 37i along b and −25 + 61i along c.", "The remaining notes are on the crystal's structure and ground state.", "The crystal's strongest bonds, judged by their lengths, formed layers before its relaxation, and now form a three-dimensional network.", "Another structure of this formula, one from the Materials Project in space group C2/m, lies 42 meV per atom below the crystal."]}, "run_times": {"this_property": ["r²SCAN+rVV10 single point with independent-particle optics (6 atoms, 360 k-points, 180-point k-mesh for the optics, 89 bands, k·p interpolation between the k-points): 87 s on 4 vCPUs (Intel Xeon)."]}}